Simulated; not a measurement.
{"formula": "AgInTeS4", "space_group": "Imma", "property": "electric field gradients and quadrupole couplings", "method": {"name": "r²SCAN", "program": "dft", "known_error": "In our tests on 74 crystals, 83 quadrupole couplings of various elements lay typically 10% from the measured ones, and within 25% four times in five, though small ones can be far off."}, "notes": ["The gradients are for atoms at rest. Vzz is the tensor's principal value of largest size. A coupling is the size of eQVzz/h, for the isotope's tabulated quadrupole moment Q (Stone, IAEA, INDC(NDS)-0833, 2021). A site's number counts its element's sites in the structure's order.", "Spin–orbit coupling is left out, which can move the gradients at and beside In and Te. In our tests it moved some heavy elements' by next to nothing, and Bi's in Bi₂Se₃ by over half.", "The remaining notes are on the crystal's structure and ground state.", "r²SCAN puts Cu's and Ag's filled d levels too high, so such a compound's gap is typically 0.6 to 1.1 eV too narrow, and can close."], "caution": "Some of these results are doubtful; see the notes after them.", "values": {"sites": {"Ag": {"Vzz_1e21_V_per_m2": -2.31, "asymmetry": 0.98}, "In": {"Vzz_1e21_V_per_m2": 4.55, "asymmetry": 0.52, "Vzz_axis": "towards a neighbouring S", "isotope": "115In", "quadrupole_coupling_size_MHz": 84.9, "highest_NQR_line_MHz": 13.8}, "Te": {"Vzz_1e21_V_per_m2": -2.75, "asymmetry": 0.4}, "S1": {"Vzz_1e21_V_per_m2": 5.1, "asymmetry": 0.19, "isotope": "33S", "quadrupole_coupling_size_MHz": 8.56, "highest_NQR_line_MHz": 4.3}, "S2": {"Vzz_1e21_V_per_m2": -5.98, "asymmetry": 0.12, "isotope": "33S", "quadrupole_coupling_size_MHz": 10.0, "highest_NQR_line_MHz": 5.03}}}, "structure": {"cell": {"a": 7.687, "b": 7.766, "c": 11.108}, "sites": [["Ag", "4e", 0, 0.25, 0.6361], ["In", "4c", 0.25, 0.25, 0.25], ["Te", "4a", 0, 0, 0], ["S", "8h", 0, 0.0213, 0.2416], ["S", "8i", 0.2429, 0.25, 0.0088]], "relaxed_in": "r²SCAN", "starting_structure": "a calculated one from the Alexandria database"}, "ground_state": {"method": "r²SCAN", "program": "dft", "energy_above_hull_meV_per_atom": 35, "magnetic_order": "none"}, "notes_on_the_results": {"notes": ["By Löwdin's projections, In's p orbital along the axis of Vzz holds 0.51 electrons, and the two across it 0.53 each on average. These counts move charge from anions to cations, so they compare only between sites with like neighbours, and to about 0.03 electron. In our tests an imbalance of under 0.2 electron followed the gradient poorly.", "Where the asymmetry is near 1, Vzz's sign and axis say little."]}, "run_times": {"this_property": ["r²SCAN single point with electric field gradients (14 atoms, 5×5×5 k-mesh): 23 s on 4 vCPUs (AMD EPYC).", "r²SCAN single point (14 atoms, 5×5×5 k-mesh): 22 s on 4 vCPUs (AMD EPYC).", "Together these used 3.0 vCPU-minutes."]}}